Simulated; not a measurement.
{"formula": "BeSn2F6", "space_group": "C2/c", "property": "Bader charges", "method": {"name": "r²SCAN+rVV10, with Bader's analysis of the density", "program": "our DFT code", "known_error": "In our tests on over 100 crystals, our DFT code's and VASP's mean charges of an element differed by 0.01 e in the median, and by about 0.3 e at most, in perchlorates, where our DFT code's match a calculation with all the electrons."}, "notes": ["Sites are numbered by element in the order of the structure's list, and are given only where an element's atoms differ by 0.05 e or more.", "A Bader charge is not an oxidation state: in a salt it's usually smaller, and in an alloy it also counts how the atoms share the space.", "Our own script averages the atoms' charges, and gives any maximum of the density on a bond between two like atoms of a non-metal or metalloid to those atoms.", "The values leave out spin–orbit coupling.", "The remaining notes are on the crystal's structure and ground state.", "The gap of a halide in r²SCAN+rVV10 is typically 25 to 35% too narrow, by our tests."], "caution": "The crystal's structure or ground state is in some doubt; see the notes after the results.", "structure": {"cell": {"a": 12.368, "b": 6.789, "c": 8.216, "beta": 129.12}, "sites": [["Be", "4e", 0, 0.0843, 0.25], ["Sn", "8f", 0.146, 0.352, 0.7159], ["F", "8f", 0.1006, 0.2225, 0.4418], ["F", "8f", 0.0703, 0.3802, 0.9699], ["F", "8f", 0.0929, 0.0452, 0.7283]], "relaxed_in": "r²SCAN+rVV10", "starting_structure": "a calculated one from the Alexandria database"}, "values": {"mean_charges_e": {"Be": 1.79, "Sn": 1.63, "F": -0.84}, "charges_of_unlike_sites_e": {"F1": -0.85, "F2": -0.81, "F3": -0.87}, "mean_basin_volumes_Å3": {"Be": 1.3, "Sn": 22.2, "F": 14.7}}, "ground_state": {"method": "r²SCAN+rVV10", "program": "our DFT code", "energy_above_hull_meV_per_atom": 10, "magnetic_order": "none"}, "notes_on_the_results": {"notes": ["The remaining notes are on the crystal's structure and ground state.", "The crystal's relaxation moved far from the starting structure."]}, "run_times": {"this_property": ["Our DFT code, r²SCAN+rVV10 single point with Bader charges (18 atoms, 144 k-points): 11 s on 16 vCPUs (Intel Xeon)."]}}